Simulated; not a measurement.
{"formula": "Mg3Rh2Ga3", "space_group": "Cmcm", "property": "orbital make-up of the electronic states", "method": {"name": "r²SCAN, with Löwdin's projections of the states", "program": "our DFT code", "known_error": "In our tests on 61 crystals, our DFT code and VASP agreed within 0.05 eV on a centre and 1 point on a share nine times in ten, but another choice of orbitals often changes a share by 10 to 60% of itself, and typically moves a centre by 0.1 eV, or by 0.3 for an early metal's d and 0.7 for a metal's p."}, "notes": ["Our DFT code projects the states on free atoms' orbitals, made orthogonal by Löwdin's method, and our own script averages over energy, so counts and shares are approximate.", "A shell's centre is the mean energy of the middle 80% of its filled states, over all its element's atoms, and its marks are the means around their 10% and 90% points. Its count includes its share of the bonds, so a formally empty shell has one too.", "Energies are from the Fermi level, and states are counted down to −12 eV, or −17 for Ga 4s and Ga 4p. A shell may have gaps between its marks, so its centre is a mean and needn't be a level. Weight in a distant band can pull a mark far out, and the centre too.", "Densities of states are of both spins, and are converged to about 5%, except beside narrow peaks and in dips. Those at the Fermi level are averaged over about 0.1 eV, so beside a steep edge they take in its tail.", "The rest of the states lies in shells that aren't named, such as most elements' outer s, or in no orbital, as between the atoms. Most metals' empty p shells aren't projected on, so their neighbours' counts and shares take in part of that weight."], "values": {"filled_shells": {"Rh 4d": {"electrons_per_atom": 8.6, "centre_eV": -2.52, "lower_mark_eV": -4.1, "upper_mark_eV": -1.2}, "Ga 4s": {"electrons_per_atom": 1.3, "centre_eV": -6.53, "lower_mark_eV": -9.2, "upper_mark_eV": -2.2}, "Ga 4p": {"electrons_per_atom": 2.6, "centre_eV": -3.27, "lower_mark_eV": -7.1, "upper_mark_eV": -0.6}}, "states_at_the_fermi_level_per_eV_per_atom": 0.44, "mean_states_per_eV_per_atom_in_ranges_from_the_fermi_level": {"−1.5 to 0 eV": 0.47, "−0.3 to 0 eV": 0.37, "0 to 0.3 eV": 0.41, "0 to 1.5 eV": 0.3}, "shares_at_the_fermi_level_percent": {"Ga 4p": 41, "Rh 4d": 37, "Ga 4s": 4, "the rest": 17}, "states_at_the_fermi_level_per_eV_per_atom_of_its_element": {"Rh 4d": 0.66, "Ga 4s": 0.053, "Ga 4p": 0.49}}, "structure": {"cell": {"a": 3.155, "b": 10.185, "c": 16.414}, "sites": [["Mg", "4c", 0, 0.1423, 0.25], ["Mg", "8f", 0, 0.4632, 0.1173], ["Rh", "8f", 0, 0.2601, 0.6212], ["Ga", "4c", 0, 0.8692, 0.25], ["Ga", "8f", 0, 0.1391, 0.0187]], "relaxed_in": "r²SCAN", "starting_structure": "a calculated one from the Alexandria database"}, "ground_state": {"method": "r²SCAN", "program": "our DFT code", "energy_above_hull_meV_per_atom": 65, "magnetic_order": "none"}, "notes_on_the_results": {"notes": ["Within 1.5 eV of the Fermi level the density of states, per eV and atom and averaged over about 0.1 eV, is highest (0.86) at −1.45 eV. Within 1.5 eV of the Fermi level it is lowest (0.21) at +0.85 eV."]}, "run_times": {"this_property": ["Our DFT code, r²SCAN single point with density of states (16 atoms, 432 k-points, 1,936-point k-mesh for the density of states): 89 s on 16 vCPUs (Intel Xeon)."]}}